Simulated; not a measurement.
{"series": "dissociative adsorption, as the strain changes (reaction: BH₃(g) → BH₂* + H*; crystal: Si; face: (001)-2×1; cover of the other sites: none; at the two atoms of one dimer (bare Si and bare Si))", "what_changes": "the strain", "about": "These values are gathered from the members' own records, and the series may have further members that aren't given here. A pair of members is compared in the methods that have both. The methods disagree on it if two put it in opposite orders, each by more than any stated margin, and it's otherwise too close to tell if one is within that margin. Signs are counted likewise. A percentage is null where the mean size is within the margin. Agreement between methods doesn't show that they're right.", "quantities": [{"quantity": "the barrier from the lowest earlier minimum on the surface to the saddle, in eV", "methods_and_checks": ["Plane-wave PAW DFT on slabs in the DFT code, with no zero-point terms. A learned potential proposed the structures, r²SCAN+rVV10 converged them, and any other method is a single point on those. This sort of step missed our check against measurements. Against 3 measured activation energies of hydrides' and HCl's sticking on Si(001) and Ge(001), with zero-point terms added and the lowest of our mechanisms for each, r²SCAN+rVV10 was off by 0.33 eV on average (98% of their mean size), and too low in each. On the same structures the error was 0.26 eV (77%) in HSE06-D3(BJ), 0.21 eV (62%) in rev-vdW-DF2, 0.19 eV (57%) in RPBE. An apparent activation energy of sticking is only a rough measure of the saddle's energy from the gas. RPBE has no dispersion term, so can put a state that dispersion binds, as it does a large adsorbed molecule, far too high. The methods' agreement is therefore also counted without it."], "members": [{"member": "strained by −3.0% in its plane", "note": "Its own record lists a doubt. In its lowest product a fragment is also bonded to a further atom of the surface, and other members may have missed such a form.", "r²SCAN+rVV10": 0.08, "HSE06-D3(BJ)": 0.08, "rev-vdW-DF2": 0.07, "RPBE": 0.08}, {"member": "strained by −1.5% in its plane", "note": "Its own record lists a doubt. In its lowest product a fragment is also bonded to a further atom of the surface, and other members may have missed such a form.", "r²SCAN+rVV10": 0.08, "HSE06-D3(BJ)": 0.08, "rev-vdW-DF2": 0.07, "RPBE": 0.08}, {"member": "none", "note": "Its own record lists a doubt. In its lowest product a fragment is also bonded to a further atom of the surface, and other members may have missed such a form.", "r²SCAN+rVV10": 0.08, "HSE06-D3(BJ)": 0.08, "rev-vdW-DF2": 0.07, "RPBE": 0.08}, {"member": "strained by +1.5% in its plane", "note": "Its own record lists a doubt. In its lowest product a fragment is also bonded to a further atom of the surface, and other members may have missed such a form.", "r²SCAN+rVV10": 0.08, "HSE06-D3(BJ)": 0.08, "rev-vdW-DF2": 0.06, "RPBE": 0.06}, {"member": "strained by +3.0% in its plane", "note": "Its own record lists a doubt. In its lowest product a fragment is also bonded to a further atom of the surface, and other members may have missed such a form.", "r²SCAN+rVV10": 0.08, "HSE06-D3(BJ)": 0.09, "rev-vdW-DF2": 0.06, "RPBE": 0.07}], "agreement": {"margin": 0.03, "all methods but RPBE": {"on_each_member's_sign": {"agree": 5, "disagree": 0}, "on_each_pair's_order": {"agree": 0, "disagree": 0, "too_close_to_tell": 10}}, "all methods": {"on_each_member's_sign": {"agree": 5, "disagree": 0}, "on_each_pair's_order": {"agree": 0, "disagree": 0, "too_close_to_tell": 10}}, "HSE06-D3(BJ) against r²SCAN+rVV10": {"on_each_member's_sign": {"agree": 5, "disagree": 0}, "on_each_pair's_order": {"agree": 0, "disagree": 0, "too_close_to_tell": 10}, "mean_difference": 0.002, "mean_absolute_difference_as_percent_of_the_mean_size": 2.5, "mean_absolute_difference_in_changes_between_members_as_percent_of_their_mean_size": null}, "rev-vdW-DF2 against r²SCAN+rVV10": {"on_each_member's_sign": {"agree": 5, "disagree": 0}, "on_each_pair's_order": {"agree": 0, "disagree": 0, "too_close_to_tell": 10}, "mean_difference": -0.014, "mean_absolute_difference_as_percent_of_the_mean_size": 17.5, "mean_absolute_difference_in_changes_between_members_as_percent_of_their_mean_size": null}, "RPBE against r²SCAN+rVV10": {"on_each_member's_sign": {"agree": 5, "disagree": 0}, "on_each_pair's_order": {"agree": 0, "disagree": 0, "too_close_to_tell": 10}, "mean_difference": -0.006, "mean_absolute_difference_as_percent_of_the_mean_size": 7.5, "mean_absolute_difference_in_changes_between_members_as_percent_of_their_mean_size": null}}}, {"quantity": "the largest rise on the whole way from the reactants to the products, any desorption included, in eV", "methods_and_checks": ["Plane-wave PAW DFT on slabs in the DFT code, with no zero-point terms. A learned potential proposed the structures, r²SCAN+rVV10 converged them, and any other method is a single point on those. This sort of step missed our check against measurements. Against 3 measured activation energies of hydrides' and HCl's sticking on Si(001) and Ge(001), with zero-point terms added and the lowest of our mechanisms for each, r²SCAN+rVV10 was off by 0.33 eV on average (98% of their mean size), and too low in each. On the same structures the error was 0.26 eV (77%) in HSE06-D3(BJ), 0.21 eV (62%) in rev-vdW-DF2, 0.19 eV (57%) in RPBE. An apparent activation energy of sticking is only a rough measure of the saddle's energy from the gas. RPBE has no dispersion term, so can put a state that dispersion binds, as it does a large adsorbed molecule, far too high. The methods' agreement is therefore also counted without it."], "members": [{"member": "strained by −3.0% in its plane", "note": "Its own record lists a doubt. In its lowest product a fragment is also bonded to a further atom of the surface, and other members may have missed such a form.", "r²SCAN+rVV10": 0.08, "HSE06-D3(BJ)": 0.08, "rev-vdW-DF2": 0.07, "RPBE": 0.08}, {"member": "strained by −1.5% in its plane", "note": "Its own record lists a doubt. In its lowest product a fragment is also bonded to a further atom of the surface, and other members may have missed such a form.", "r²SCAN+rVV10": 0.08, "HSE06-D3(BJ)": 0.08, "rev-vdW-DF2": 0.07, "RPBE": 0.08}, {"member": "none", "note": "Its own record lists a doubt. In its lowest product a fragment is also bonded to a further atom of the surface, and other members may have missed such a form.", "r²SCAN+rVV10": 0.08, "HSE06-D3(BJ)": 0.08, "rev-vdW-DF2": 0.07, "RPBE": 0.08}, {"member": "strained by +1.5% in its plane", "note": "Its own record lists a doubt. In its lowest product a fragment is also bonded to a further atom of the surface, and other members may have missed such a form.", "r²SCAN+rVV10": 0.08, "HSE06-D3(BJ)": 0.08, "rev-vdW-DF2": 0.06, "RPBE": 0.06}, {"member": "strained by +3.0% in its plane", "note": "Its own record lists a doubt. In its lowest product a fragment is also bonded to a further atom of the surface, and other members may have missed such a form.", "r²SCAN+rVV10": 0.08, "HSE06-D3(BJ)": 0.09, "rev-vdW-DF2": 0.06, "RPBE": 0.07}], "agreement": {"margin": 0.03, "all methods but RPBE": {"on_each_member's_sign": {"agree": 5, "disagree": 0}, "on_each_pair's_order": {"agree": 0, "disagree": 0, "too_close_to_tell": 10}}, "all methods": {"on_each_member's_sign": {"agree": 5, "disagree": 0}, "on_each_pair's_order": {"agree": 0, "disagree": 0, "too_close_to_tell": 10}}, "HSE06-D3(BJ) against r²SCAN+rVV10": {"on_each_member's_sign": {"agree": 5, "disagree": 0}, "on_each_pair's_order": {"agree": 0, "disagree": 0, "too_close_to_tell": 10}, "mean_difference": 0.002, "mean_absolute_difference_as_percent_of_the_mean_size": 2.5, "mean_absolute_difference_in_changes_between_members_as_percent_of_their_mean_size": null}, "rev-vdW-DF2 against r²SCAN+rVV10": {"on_each_member's_sign": {"agree": 5, "disagree": 0}, "on_each_pair's_order": {"agree": 0, "disagree": 0, "too_close_to_tell": 10}, "mean_difference": -0.014, "mean_absolute_difference_as_percent_of_the_mean_size": 17.5, "mean_absolute_difference_in_changes_between_members_as_percent_of_their_mean_size": null}, "RPBE against r²SCAN+rVV10": {"on_each_member's_sign": {"agree": 5, "disagree": 0}, "on_each_pair's_order": {"agree": 0, "disagree": 0, "too_close_to_tell": 10}, "mean_difference": -0.006, "mean_absolute_difference_as_percent_of_the_mean_size": 7.5, "mean_absolute_difference_in_changes_between_members_as_percent_of_their_mean_size": null}}}, {"quantity": "the saddle's energy from the gas, in eV", "methods_and_checks": ["Plane-wave PAW DFT on slabs in the DFT code, with no zero-point terms. A learned potential proposed the structures, r²SCAN+rVV10 converged them, and any other method is a single point on those. This sort of step missed our check against measurements. Against 3 measured activation energies of hydrides' and HCl's sticking on Si(001) and Ge(001), with zero-point terms added and the lowest of our mechanisms for each, r²SCAN+rVV10 was off by 0.33 eV on average (98% of their mean size), and too low in each. On the same structures the error was 0.26 eV (77%) in HSE06-D3(BJ), 0.21 eV (62%) in rev-vdW-DF2, 0.19 eV (57%) in RPBE. An apparent activation energy of sticking is only a rough measure of the saddle's energy from the gas. RPBE has no dispersion term, so can put a state that dispersion binds, as it does a large adsorbed molecule, far too high. The methods' agreement is therefore also counted without it."], "members": [{"member": "strained by −3.0% in its plane", "note": "Its own record lists a doubt. In its lowest product a fragment is also bonded to a further atom of the surface, and other members may have missed such a form.", "r²SCAN+rVV10": -2.04, "HSE06-D3(BJ)": -1.99, "rev-vdW-DF2": -1.82, "RPBE": -1.47}, {"member": "strained by −1.5% in its plane", "note": "Its own record lists a doubt. In its lowest product a fragment is also bonded to a further atom of the surface, and other members may have missed such a form.", "r²SCAN+rVV10": -2.08, "HSE06-D3(BJ)": -2.03, "rev-vdW-DF2": -1.85, "RPBE": -1.51}, {"member": "none", "note": "Its own record lists a doubt. In its lowest product a fragment is also bonded to a further atom of the surface, and other members may have missed such a form.", "r²SCAN+rVV10": -2.11, "HSE06-D3(BJ)": -2.06, "rev-vdW-DF2": -1.88, "RPBE": -1.56}, {"member": "strained by +1.5% in its plane", "note": "Its own record lists a doubt. In its lowest product a fragment is also bonded to a further atom of the surface, and other members may have missed such a form.", "r²SCAN+rVV10": -2.15, "HSE06-D3(BJ)": -2.09, "rev-vdW-DF2": -1.93, "RPBE": -1.63}, {"member": "strained by +3.0% in its plane", "note": "Its own record lists a doubt. In its lowest product a fragment is also bonded to a further atom of the surface, and other members may have missed such a form.", "r²SCAN+rVV10": -2.19, "HSE06-D3(BJ)": -2.13, "rev-vdW-DF2": -1.96, "RPBE": -1.66}], "agreement": {"margin": 0.03, "all methods but RPBE": {"on_each_member's_sign": {"agree": 5, "disagree": 0}, "on_each_pair's_order": {"agree": 6, "disagree": 0, "too_close_to_tell": 4}}, "all methods": {"on_each_member's_sign": {"agree": 5, "disagree": 0}, "on_each_pair's_order": {"agree": 6, "disagree": 0, "too_close_to_tell": 4}}, "HSE06-D3(BJ) against r²SCAN+rVV10": {"on_each_member's_sign": {"agree": 5, "disagree": 0}, "on_each_pair's_order": {"agree": 8, "disagree": 0, "too_close_to_tell": 2}, "mean_difference": 0.054, "mean_absolute_difference_as_percent_of_the_mean_size": 2.6, "mean_absolute_difference_in_changes_between_members_as_percent_of_their_mean_size": 8.1}, "rev-vdW-DF2 against r²SCAN+rVV10": {"on_each_member's_sign": {"agree": 5, "disagree": 0}, "on_each_pair's_order": {"agree": 7, "disagree": 0, "too_close_to_tell": 3}, "mean_difference": 0.226, "mean_absolute_difference_as_percent_of_the_mean_size": 10.7, "mean_absolute_difference_in_changes_between_members_as_percent_of_their_mean_size": 8.1}, "RPBE against r²SCAN+rVV10": {"on_each_member's_sign": {"agree": 5, "disagree": 0}, "on_each_pair's_order": {"agree": 8, "disagree": 0, "too_close_to_tell": 2}, "mean_difference": 0.548, "mean_absolute_difference_as_percent_of_the_mean_size": 25.9, "mean_absolute_difference_in_changes_between_members_as_percent_of_their_mean_size": 37.8}}}, {"quantity": "the adsorption energy, in eV", "methods_and_checks": ["Plane-wave PAW DFT on slabs in the DFT code, with no zero-point terms. A learned potential proposed the structures, r²SCAN+rVV10 converged them, and any other method is a single point on those. This sort of step missed our check against measurements. Against 3 measured activation energies of hydrides' and HCl's sticking on Si(001) and Ge(001), with zero-point terms added and the lowest of our mechanisms for each, r²SCAN+rVV10 was off by 0.33 eV on average (98% of their mean size), and too low in each. On the same structures the error was 0.26 eV (77%) in HSE06-D3(BJ), 0.21 eV (62%) in rev-vdW-DF2, 0.19 eV (57%) in RPBE. An apparent activation energy of sticking is only a rough measure of the saddle's energy from the gas. RPBE has no dispersion term, so can put a state that dispersion binds, as it does a large adsorbed molecule, far too high. The methods' agreement is therefore also counted without it."], "members": [{"member": "strained by −3.0% in its plane", "note": "Its own record lists a doubt. In its lowest product a fragment is also bonded to a further atom of the surface, and other members may have missed such a form.", "r²SCAN+rVV10": -2.12, "HSE06-D3(BJ)": -2.07, "rev-vdW-DF2": -1.89, "RPBE": -1.55}, {"member": "strained by −1.5% in its plane", "note": "Its own record lists a doubt. In its lowest product a fragment is also bonded to a further atom of the surface, and other members may have missed such a form.", "r²SCAN+rVV10": -2.15, "HSE06-D3(BJ)": -2.1, "rev-vdW-DF2": -1.92, "RPBE": -1.6}, {"member": "none", "note": "Its own record lists a doubt. In its lowest product a fragment is also bonded to a further atom of the surface, and other members may have missed such a form.", "r²SCAN+rVV10": -2.19, "HSE06-D3(BJ)": -2.14, "rev-vdW-DF2": -1.95, "RPBE": -1.64}, {"member": "strained by +1.5% in its plane", "note": "Its own record lists a doubt. In its lowest product a fragment is also bonded to a further atom of the surface, and other members may have missed such a form.", "r²SCAN+rVV10": -2.23, "HSE06-D3(BJ)": -2.18, "rev-vdW-DF2": -1.99, "RPBE": -1.69}, {"member": "strained by +3.0% in its plane", "note": "Its own record lists a doubt. In its lowest product a fragment is also bonded to a further atom of the surface, and other members may have missed such a form.", "r²SCAN+rVV10": -2.27, "HSE06-D3(BJ)": -2.21, "rev-vdW-DF2": -2.03, "RPBE": -1.73}], "agreement": {"margin": 0.03, "all methods but RPBE": {"on_each_member's_sign": {"agree": 5, "disagree": 0}, "on_each_pair's_order": {"agree": 7, "disagree": 0, "too_close_to_tell": 3}}, "all methods": {"on_each_member's_sign": {"agree": 5, "disagree": 0}, "on_each_pair's_order": {"agree": 7, "disagree": 0, "too_close_to_tell": 3}}, "HSE06-D3(BJ) against r²SCAN+rVV10": {"on_each_member's_sign": {"agree": 5, "disagree": 0}, "on_each_pair's_order": {"agree": 8, "disagree": 0, "too_close_to_tell": 2}, "mean_difference": 0.052, "mean_absolute_difference_as_percent_of_the_mean_size": 2.4, "mean_absolute_difference_in_changes_between_members_as_percent_of_their_mean_size": 5.3}, "rev-vdW-DF2 against r²SCAN+rVV10": {"on_each_member's_sign": {"agree": 5, "disagree": 0}, "on_each_pair's_order": {"agree": 8, "disagree": 0, "too_close_to_tell": 2}, "mean_difference": 0.236, "mean_absolute_difference_as_percent_of_the_mean_size": 10.8, "mean_absolute_difference_in_changes_between_members_as_percent_of_their_mean_size": 7.9}, "RPBE against r²SCAN+rVV10": {"on_each_member's_sign": {"agree": 5, "disagree": 0}, "on_each_pair's_order": {"agree": 9, "disagree": 0, "too_close_to_tell": 1}, "mean_difference": 0.55, "mean_absolute_difference_as_percent_of_the_mean_size": 25.1, "mean_absolute_difference_in_changes_between_members_as_percent_of_their_mean_size": 18.4}}}, {"quantity": "the reaction energy, in eV", "methods_and_checks": ["Plane-wave PAW DFT on slabs in the DFT code, with no zero-point terms. A learned potential proposed the structures, r²SCAN+rVV10 converged them, and any other method is a single point on those. This sort of step missed our check against measurements. Against 3 measured activation energies of hydrides' and HCl's sticking on Si(001) and Ge(001), with zero-point terms added and the lowest of our mechanisms for each, r²SCAN+rVV10 was off by 0.33 eV on average (98% of their mean size), and too low in each. On the same structures the error was 0.26 eV (77%) in HSE06-D3(BJ), 0.21 eV (62%) in rev-vdW-DF2, 0.19 eV (57%) in RPBE. An apparent activation energy of sticking is only a rough measure of the saddle's energy from the gas. RPBE has no dispersion term, so can put a state that dispersion binds, as it does a large adsorbed molecule, far too high. The methods' agreement is therefore also counted without it."], "members": [{"member": "strained by −3.0% in its plane", "note": "Its own record lists a doubt. In its lowest product a fragment is also bonded to a further atom of the surface, and other members may have missed such a form.", "r²SCAN+rVV10": -2.5, "HSE06-D3(BJ)": -2.43, "rev-vdW-DF2": -2.25, "RPBE": -1.82}, {"member": "strained by −1.5% in its plane", "note": "Its own record lists a doubt. In its lowest product a fragment is also bonded to a further atom of the surface, and other members may have missed such a form.", "r²SCAN+rVV10": -2.49, "HSE06-D3(BJ)": -2.39, "rev-vdW-DF2": -2.24, "RPBE": -1.83}, {"member": "none", "note": "Its own record lists a doubt. In its lowest product a fragment is also bonded to a further atom of the surface, and other members may have missed such a form.", "r²SCAN+rVV10": -2.48, "HSE06-D3(BJ)": -2.36, "rev-vdW-DF2": -2.23, "RPBE": -1.83}, {"member": "strained by +1.5% in its plane", "note": "Its own record lists a doubt. In its lowest product a fragment is also bonded to a further atom of the surface, and other members may have missed such a form.", "r²SCAN+rVV10": -2.47, "HSE06-D3(BJ)": -2.34, "rev-vdW-DF2": -2.24, "RPBE": -1.85}, {"member": "strained by +3.0% in its plane", "note": "Its own record lists a doubt. In its lowest product a fragment is also bonded to a further atom of the surface, and other members may have missed such a form.", "r²SCAN+rVV10": -2.54, "HSE06-D3(BJ)": -2.32, "rev-vdW-DF2": -2.26, "RPBE": -1.82}], "agreement": {"margin": 0.03, "all methods but RPBE": {"on_each_member's_sign": {"agree": 5, "disagree": 0}, "on_each_pair's_order": {"agree": 0, "disagree": 3, "too_close_to_tell": 7}}, "all methods": {"on_each_member's_sign": {"agree": 5, "disagree": 0}, "on_each_pair's_order": {"agree": 0, "disagree": 3, "too_close_to_tell": 7}}, "HSE06-D3(BJ) against r²SCAN+rVV10": {"on_each_member's_sign": {"agree": 5, "disagree": 0}, "on_each_pair's_order": {"agree": 0, "disagree": 3, "too_close_to_tell": 7}, "mean_difference": 0.128, "mean_absolute_difference_as_percent_of_the_mean_size": 5.1, "mean_absolute_difference_in_changes_between_members_as_percent_of_their_mean_size": 206.3}, "rev-vdW-DF2 against r²SCAN+rVV10": {"on_each_member's_sign": {"agree": 5, "disagree": 0}, "on_each_pair's_order": {"agree": 0, "disagree": 0, "too_close_to_tell": 10}, "mean_difference": 0.252, "mean_absolute_difference_as_percent_of_the_mean_size": 10.1, "mean_absolute_difference_in_changes_between_members_as_percent_of_their_mean_size": 62.5}, "RPBE against r²SCAN+rVV10": {"on_each_member's_sign": {"agree": 5, "disagree": 0}, "on_each_pair's_order": {"agree": 0, "disagree": 0, "too_close_to_tell": 10}, "mean_difference": 0.666, "mean_absolute_difference_as_percent_of_the_mean_size": 26.7, "mean_absolute_difference_in_changes_between_members_as_percent_of_their_mean_size": 143.8}}}]}